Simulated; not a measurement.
{"formula": "(H3O)I·2H2O", "space_group": "Cc", "property": "spin–orbit splittings at the band edges", "method": {"name": "r²SCAN with spin–orbit coupling", "program": "dft", "known_error": "In our tests on 11 semiconductors with no atom heavier than tellurium, r²SCAN's split-off energies were typically 5% under the measured ones (in Carrier and Wei, arXiv:cond-mat/0403409), while its gaps are usually too narrow, and its spin splittings have had only one test against measurement (Sakano et al., arXiv:1205.3005)."}, "notes": ["The bands, and so the gap, were made self-consistent with spin–orbit coupling, with no atom moved.", "The remaining notes are on the crystal's structure and ground state.", "In a crystal of molecules, the gap in r²SCAN+rVV10 was typically 35 to 45% narrower than by G₀W₀ in our tests.", "With spin–orbit coupling a gap in r²SCAN+rVV10 is usually too narrow, so it needn't be nearer the real one than the gap without."], "structure": {"cell": {"a": 12.384, "b": 6.047, "c": 6.251, "beta": 90.26}, "sites": [["O", "4a", 0, 0.1516, 0], ["O", "4a", -0.0004, 0.3434, 0.3466], ["O", "4a", 0.1299, 0.2514, 0.6539], ["H", "4a", 0.0022, 0.2571, 0.1948], ["H", "4a", 0.052, 0.2065, 0.894], ["H", "4a", 0.0557, 0.2911, 0.4557], ["H", "4a", 0.1754, 0.1196, 0.6398], ["H", "4a", 0.1804, 0.3756, 0.667], ["H", "4a", 0.4295, 0.3335, 0.4295], ["H", "4a", 0.428, 0.1786, 0.9152], ["I", "4a", 0.2809, 0.2494, 0.157]], "relaxed_in": "r²SCAN+rVV10", "starting_structure": "a guess, made by putting other elements into another crystal's structure, and relaxing or resizing it with learned potentials"}, "values": {"r²SCAN_gap_without_the_coupling_eV": 4.22, "r²SCAN_gap_with_the_coupling_eV": 3.97, "valence_top_at": "Γ", "conduction_bottom_at": "Γ", "valence_spin_splitting_meV": 0, "valence_spin_splitting_coefficient_α_eV_Å": "under 0.05", "conduction_spin_splitting_meV": 0, "conduction_spin_splitting_coefficient_α_eV_Å": "under 0.05"}, "ground_state": {"method": "r²SCAN+rVV10", "program": "dft", "energy_above_hull_meV_per_atom": 0, "magnetic_order": "none"}, "notes_on_the_results": {"notes": ["Without the coupling, neither edge is a threefold level that lies clear of the other bands, so no split-off energy is given.", "Spins at the valence edge: the band's two branches lie within 1 meV of each other. Near Γ they have no splitting that is linear in k, or one with a coefficient under 0.05 eV Å. The fit gives about 0.039, which is too small to be resolved here.", "Spins at the conduction edge: the band's two branches lie within 1 meV of each other. Near Γ they have no splitting that is linear in k, or one with a coefficient under 0.05 eV Å. The fit gives about 0.016, which is too small to be resolved here."]}, "run_times": {"this_property": ["r²SCAN single point (22 atoms, 48 k-points): 14 s on 4 vCPUs (Intel Xeon).", "r²SCAN single point (22 atoms, 162 k-points): 9 s on 16 vCPUs (Intel Xeon).", "r²SCAN single point with band energies, 2 runs (22 atoms, 48 k-points): 8 s (bands at 34 k-points) and 11 s (bands at 97 k-points) on 16 vCPUs (Intel Xeon).", "r²SCAN+SOC single point with band energies (22 atoms, 48 k-points, with a search for the band edges over many further k-points): 48 s on 16 vCPUs (Intel Xeon).", "Together these used 21 vCPU-minutes."]}}